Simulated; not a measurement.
{"formula": "MnTi(PO4)2", "space_group": "P2_1/m", "property": "electric field gradients and quadrupole couplings", "method": {"name": "r²SCAN+U (U = 1.7 eV on Mn and 1.4 eV on Ti)", "program": "dft", "known_error": "In our tests on 74 crystals, none a known magnet or with a U, 83 quadrupole couplings lay typically 10% from the measured ones, but small ones can be far off, and in four salts with nearly degenerate d orbitals Fe's Mössbauer splittings were mostly 1.6 to 3 times too large."}, "notes": ["The gradients are for atoms at rest. Vzz is the tensor's principal value of largest size. A coupling is the size of eQVzz/h, for the isotope's tabulated quadrupole moment Q (Stone, IAEA, INDC(NDS)-0833, 2021). A site's number counts its element's sites in the structure's order.", "The gradients are those of the magnetic state, whose order, uneven filling of the orbitals or slight distortion can give a site a gradient or an asymmetry that the structure's symmetry forbids. Where it makes a site's atoms differ, the largest is given. An NQR line leaves out the hyperfine field of that order, which would split it.", "The remaining notes are on the crystal's structure and ground state.", "In our tests on oxides of divalent Mn or Ni, the gap in r²SCAN with a U was mostly too narrow, by up to 1.8 eV.", "r²SCAN+U can choose the wrong magnetic order, or give one to a crystal that really has none."], "caution": "Some of these results are doubtful; see the notes after them.", "structure": {"cell": {"a": 4.931, "b": 5.931, "c": 9.993, "beta": 90.42}, "sites": [["Mn", "2e", 0.0437, 0.25, 0.2731], ["Ti", "2e", 0.4571, 0.25, 0.7786], ["P", "2e", 0.5683, 0.25, 0.0918], ["P", "2e", 0.8761, 0.25, 0.6027], ["O", "2e", 0.1739, 0.25, 0.6489], ["O", "2e", 0.2664, 0.25, 0.1024], ["O", "2e", 0.6524, 0.25, 0.9428], ["O", "2e", 0.8527, 0.25, 0.4542], ["O", "4f", 0.2797, 0.5537, 0.3266], ["O", "4f", 0.2952, 0.5441, 0.8364]], "relaxed_in": "r²SCAN+U (U = 1.7 eV on Mn and 1.4 eV on Ti)", "starting_structure": "a calculated one from the Materials Project"}, "values": {"sites": {"Mn": {"Vzz_1e21_V_per_m2": -7.44, "asymmetry": 0.2, "Vzz_axis": "towards a neighbouring O", "isotope": "55Mn", "quadrupole_coupling_size_MHz": 59.4, "highest_NQR_line_MHz": 17.7}, "Ti": {"Vzz_1e21_V_per_m2": 5.68, "asymmetry": 0.71, "isotope": "49Ti", "quadrupole_coupling_size_MHz": 33.9, "highest_NQR_line_MHz": 6.88}, "P1": {"Vzz_1e21_V_per_m2": -2.65, "asymmetry": 0.16}, "P2": {"Vzz_1e21_V_per_m2": -3.77, "asymmetry": 0.32}, "O1": {"Vzz_1e21_V_per_m2": 9.23, "asymmetry": 0.09, "isotope": "17O", "quadrupole_coupling_size_MHz": 5.71, "highest_NQR_line_MHz": 1.71}, "O2": {"Vzz_1e21_V_per_m2": 8.46, "asymmetry": 0.27, "isotope": "17O", "quadrupole_coupling_size_MHz": 5.24, "highest_NQR_line_MHz": 1.55}, "O3": {"Vzz_1e21_V_per_m2": 8.91, "asymmetry": 0.25, "isotope": "17O", "quadrupole_coupling_size_MHz": 5.51, "highest_NQR_line_MHz": 1.63}, "O4": {"Vzz_1e21_V_per_m2": 9.01, "asymmetry": 0.11, "isotope": "17O", "quadrupole_coupling_size_MHz": 5.58, "highest_NQR_line_MHz": 1.67}, "O5": {"Vzz_1e21_V_per_m2": -6.58, "asymmetry": 0.97, "isotope": "17O", "quadrupole_coupling_size_MHz": 4.07, "highest_NQR_line_MHz": 1.08}, "O6": {"Vzz_1e21_V_per_m2": 8.74, "asymmetry": 0.51, "isotope": "17O", "quadrupole_coupling_size_MHz": 5.41, "highest_NQR_line_MHz": 1.55}}}, "ground_state": {"method": "r²SCAN+U", "program": "dft", "energy_above_hull_meV_per_atom": 29, "magnetic_order": "antiferromagnetic"}, "notes_on_the_results": {"notes": ["By Löwdin's projections, Mn's d orbitals hold 5.18 electrons, and dxy + dx²−y² − (dxz + dyz)/2 − dz² is −0.03, with z along the axis of Vzz. These counts move charge from anions to cations, so they compare only between sites with like neighbours, and to about 0.03 electron. A positive imbalance makes Vzz more positive, but uneven p orbitals, which aren't counted, often outweigh it.", "Where the asymmetry is near 1, Vzz's sign and axis say little.", "The remaining notes are on the crystal's structure and ground state.", "Another structure of this formula, one from the Materials Project in space group R3, lies 15 meV per atom below the crystal."]}, "run_times": {"this_property": ["r²SCAN+U single point with electric field gradients (48 atoms, 64 k-points, spin-polarised): 1.9 min on 16 vCPUs (AMD EPYC).", "r²SCAN+U single point (48 atoms, 64 k-points, spin-polarised): 2.1 min on 16 vCPUs (AMD EPYC).", "Together these used 65 vCPU-minutes."]}}